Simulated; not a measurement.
{"reaction": "AlCl2(hmds) → AlCl2 + hmds", "what": "Loss of hmds from (bis(trimethylsilyl)amido)dichloroaluminium as a radical, in the gas", "ligands": {"hmds": "bis(trimethylsilyl)amido"}, "about": "Each species is calculated as one uncharged molecule in vacuum, in its lowest form found, whatever its form in a real solid, liquid or vapour. Molecules are chosen to fill series, and some have never been made.", "series": ["Loss of hmds from MCl2(hmds) as a radical, in the gas", "Loss of X from AlCl2X as a radical, in the gas", "Loss of hmds from Al(hmds)Z2 as a radical, in the gas"], "method": {"program": "The DFT code, in Gaussian basis sets, with all electrons and scalar relativity (X2C).", "structures": "Shapes, conformers and spins were searched with the learned potential OrbMol-v2. The lowest few of each spin were then relaxed in PBE0-D3(BJ), which also gave the harmonic vibrations. That used x2c-TZVPPall on C and H, and the energies' basis on other atoms.", "energies": "Single points on those structures, each with a search for lower electronic states, in x2c-TZVPPall (quadruple zeta from K on) with added diffuse functions, and with no counterpoise correction. Open shells are unrestricted, and so is a singlet where that lowers it. Each species has the spin that is lowest in ωB97M-V, which is the main method. ωB97M(2) is a double hybrid.", "CCSD(T)": "On restricted Hartree–Fock orbitals, in x2c-TZVPPall, plus MP2's change on going to x2c-QZVPPall with added diffuse functions. Hf to Hg instead have cc-pwCVTZ-PP and cc-pwCVQZ-PP, with core potentials. The valence is correlated, with any shells just under it, and the rest is frozen. It isn't extrapolated to a complete basis.", "thermal_terms": "An ideal gas at 1 bar, of rigid rotors with PBE0-D3(BJ)'s unscaled harmonic vibrations. The entropy of modes under about 100 cm⁻¹ is damped by Grimme's formula. Only one conformer counts, so entropies and free energies of floppy molecules are rough. All the methods share these terms, and the spin–orbit shift.", "charges_and_bond_orders": "Intrinsic charges and spin populations come from the DFT code's own form of intrinsic atomic orbitals, and bond orders are Wiberg–Mayer indices in similar orbitals.", "spin_orbit_coupling": "Only degenerate radicals' first-order lowering is counted, from their PBE0 orbitals, or for a free atom from the DFT code's built-in PBE atom."}, "check_against_measurements": "This reaction counts as unchecked, as the check had too few cases like it. On 36 measured main-group bond enthalpies (nearly all to H, halogens or alkyls, and none of them to Ga or In), ωB97M-V is off by a mean of 10 kJ/mol (3.1%), and passes the marks that were set beforehand.", "check_of_the_search": "Of 139 random reactions that were searched again, with 2.5 times the effort and other random starts, 0 of 263 species and 2 of 32 saddles came out over 4 kJ/mol lower. The largest fall in a barrier was 41 kJ/mol (13%). The reaction enthalpies moved by a mean of 0.1 kJ/mol (0.04%). That leaves out 1 whose repeat hadn't ended.", "products_less_reactants": {"enthalpy_at_298_K_kJ_per_mol": {"ωB97M-V": 479.3, "PBE0-D3(BJ)": 454.8, "r²SCAN-D4": 442.1, "ωB97M(2)": 474.8, "CCSD(T)": 474.6}, "agreement": "The 5 values agree on its sign. They span 37 kJ/mol, or 8% of ωB97M-V's.", "its_parts_kJ_per_mol": {"ωB97M-V electronic energy": 487.8, "spin–orbit shift": 0.0, "PBE0-D3(BJ) zero-point energy": -9.2, "heating to 298 K": 0.7}, "PBE0-D3(BJ)_entropy_at_298_K_J_per_mol_K": 203, "ωB97M-V_Gibbs_energy_at_1_bar_kJ_per_mol": {"298 K": 419, "500 K": 376, "700 K": 333}, "D3(BJ)_dispersion's_part_of_PBE0's_value_kJ_per_mol": 26.4}, "the_broken_bond_in_PBE0-D3(BJ)": {"ligand": "hmds", "distances_Å": {"Al–N": 1.769}, "bond_order": 0.78, "relaxed_force_constant_N_per_m": 366, "ligand's_intrinsic_charge_e": -0.36, "ligand's_Bader_charge_e": -0.79, "electronic_energy_to_part_the_unrelaxed_fragments_kJ_per_mol": 472, "their_relaxation_afterwards_kJ_per_mol": {"the rest": -1, "the ligand": -10}}, "ceilings_on_the_rate": {"method": "A rough ceiling, as no path was searched: the equilibrium constant, times the rate at which the two products would rejoin if every collision of hard spheres 5 Å across did so, and at most kT/h. A barrier to rejoining, a change of spin or the need to line up makes the real rate lower, perhaps by powers of ten. It's the forward rate alone, in the high-pressure limit, so a small molecule at a reactor's pressure can be far slower, and a surface far faster. The rates aren't checked against measurements, and an error of 10 kJ/mol changes one 8-fold at 300 °C. The methods share their entropies, whose error can be tenfold too, and isn't in the spread.", "200 °C": {"log10_of_the_rate_per_s": {"ωB97M-V": -32.4, "PBE0-D3(BJ)": -29.7, "r²SCAN-D4": -28.3, "ωB97M(2)": -31.9, "CCSD(T)": -31.9}, "spread_across_methods_in_powers_of_ten": 4.1, "in_ωB97M-V": {"set_by": "the products' parting", "ΔH_kJ_per_mol": 478, "log10_of_the_prefactor_of_exp(−ΔH/RT)_per_s": 20.3}}, "300 °C": {"log10_of_the_rate_per_s": {"ωB97M-V": -23.2, "PBE0-D3(BJ)": -20.9, "r²SCAN-D4": -19.8, "ωB97M(2)": -22.7, "CCSD(T)": -22.7}, "spread_across_methods_in_powers_of_ten": 3.4, "in_ωB97M-V": {"set_by": "the products' parting", "ΔH_kJ_per_mol": 476, "log10_of_the_prefactor_of_exp(−ΔH/RT)_per_s": 20.3}}, "400 °C": {"log10_of_the_rate_per_s": {"ωB97M-V": -16.7, "PBE0-D3(BJ)": -14.7, "r²SCAN-D4": -13.8, "ωB97M(2)": -16.3, "CCSD(T)": -16.3}, "spread_across_methods_in_powers_of_ten": 2.9, "in_ωB97M-V": {"set_by": "the products' parting", "ΔH_kJ_per_mol": 475, "log10_of_the_prefactor_of_exp(−ΔH/RT)_per_s": 20.2}}}, "species": [{"species": "AlCl2(hmds)", "name": "(bis(trimethylsilyl)amido)dichloroaluminium", "formula": "C6H18AlCl2NSi2", "spin": "singlet", "starts_relaxed": {"by the learned potential": 32, "by DFT, until clearly higher": 2}, "in_PBE0-D3(BJ)": {"bonds_to_the_centre": [{"ligand": "Cl", "count": 2, "distances_Å": {"Al–Cl": 2.09}, "bond_order": 0.93, "relaxed_force_constant_N_per_m": 253, "ligand's_intrinsic_charge_e": -0.37}, {"ligand": "hmds", "count": 1, "distances_Å": {"Al–N": 1.769}, "bond_order": 0.78, "relaxed_force_constant_N_per_m": 366, "ligand's_intrinsic_charge_e": -0.36}], "angles_degrees": {"Cl–Al–Cl": [116], "Cl–Al–N": [122]}, "centre's_charge_e": {"intrinsic": 1.09, "Bader": 2.43}, "dipole_moment_D": 2.82, "highest_filled_level_eV": -7.32, "orbital_gap_eV": 6.73, "zero_point_energy_kJ_per_mol": 608.6, "entropy_at_298_K_J_per_mol_K": 616, "strongest_harmonic_infrared_bands_[cm⁻¹,km/mol]": [[836, 173], [858, 181], [950, 504], [996, 548], [1275, 172]], "atoms_Å": "Al 0.000 0.000 0.000; Cl -0.642 1.651 1.109; Cl 1.734 0.289 -1.131; C -0.187 -4.307 0.874; Si -0.541 -2.547 1.390; C 0.983 -1.790 2.194; C -1.955 -2.519 2.611; N -0.867 -1.541 0.017; Si -1.910 -1.812 -1.341; C -2.066 -0.132 -2.174; C -1.164 -3.027 -2.548; C -3.592 -2.416 -0.796; H 0.079 -4.920 1.739; H 0.637 -4.350 0.159; H -1.063 -4.763 0.406; H 1.241 -2.323 3.112; H 1.856 -1.834 1.537; H 0.824 -0.746 2.494; H -2.867 -2.925 2.168; H -1.723 -3.110 3.500; H -2.167 -1.495 2.928; H -1.095 0.271 -2.491; H -2.665 -0.205 -3.086; H -2.552 0.603 -1.526; H -1.031 -4.009 -2.088; H -1.799 -3.152 -3.428; H -0.183 -2.681 -2.882; H -4.050 -1.722 -0.088; H -4.262 -2.523 -1.651; H -3.521 -3.393 -0.311"}}, {"species": "AlCl2", "name": "aluminium dichloride", "formula": "AlCl2", "spin": "doublet", "⟨S²⟩_in_ωB97M-V": 0.751, "starts_relaxed": {"by the learned potential": 8, "by DFT, until clearly higher": 3}, "in_PBE0-D3(BJ)": {"bonds_to_the_centre": [{"ligand": "Cl", "count": 2, "distances_Å": {"Al–Cl": 2.101}, "bond_order": 1.0, "relaxed_force_constant_N_per_m": 241, "ligand's_intrinsic_charge_e": -0.36}], "angles_degrees": {"Cl–Al–Cl": [119]}, "centre's_charge_e": {"intrinsic": 0.72, "Bader": 1.63}, "centre's_intrinsic_spin_population": 0.83, "dipole_moment_D": 1.49, "highest_filled_level_eV": -6.72, "orbital_gap_eV": 3.38, "zero_point_energy_kJ_per_mol": 7.0, "entropy_at_298_K_J_per_mol_K": 290, "strongest_harmonic_infrared_bands_[cm⁻¹,km/mol]": [[144, 7], [456, 46], [571, 169]], "atoms_Å": "Al 0.000 0.000 0.000; Cl 0.997 0.455 -1.792; Cl 0.917 -1.303 1.369"}}, {"species": "hmds", "name": "bis(trimethylsilyl)aminyl radical", "formula": "C6H18NSi2", "smiles": "C[Si](C)(C)[N][Si](C)(C)C", "spin": "doublet", "⟨S²⟩_in_ωB97M-V": 0.754}], "run_times": ["search over shapes, conformers and spins, with the learned potential OrbMol-v2, 3 runs (3 to 30 atoms): 9 to 183 s each on 4 vCPUs (AMD EPYC, Intel Xeon).", "PBE0-D3(BJ) relaxations and vibrations, in the DFT code (30 atoms): 485 s on 16 vCPUs (AMD EPYC).", "single points in four functionals, with PBE0's charges and bond orders, in the DFT code (30 atoms): 176 s on 16 vCPUs (AMD EPYC).", "PBE0-D3(BJ) relaxations and vibrations, in the DFT code (3 atoms): 31 s on 4 vCPUs (AMD EPYC).", "single points in four functionals, with PBE0's charges and bond orders, in the DFT code (3 atoms): 10 s on 4 vCPUs (AMD EPYC).", "PBE0-D3(BJ) relaxations and vibrations, in the DFT code (27 atoms): 251 s on 8 vCPUs (AMD EPYC).", "single points in four functionals, with PBE0's charges and bond orders, in the DFT code (27 atoms): 218 s on 8 vCPUs (AMD EPYC).", "CCSD(T) in a triple-zeta basis, and MP2 in a quadruple-zeta one, in the DFT code, 2 runs (27 to 30 atoms): 39 to 80 s each on one H200.", "CCSD(T) in a triple-zeta basis, and MP2 in a quadruple-zeta one, in the DFT code (3 atoms): 8 s on 4 vCPUs (AMD EPYC).", "PBE0-D3(BJ) single points of the two unrelaxed fragments, in the DFT code (27 atoms): 22 s on 8 vCPUs (AMD EPYC)."]}